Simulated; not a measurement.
{"material": "amorphous La₀.₈Al₀.₂O₁.₂₉N₀.₁₄ on Si₃Ge", "family": "amorphous insulators on silicon, germanium and other cubic channels", "design": {"channel": "Si3Ge", "host": "La", "guest": "Al", "share": 0.2, "nitrogen": 0.1}, "what": "one cell of amorphous La₀.₈Al₀.₂O₁.₂₉N₀.₁₄", "formula": "Al8La32N6O51", "method": "Quenched from the melt with the learned potential PET-MAD, which also gave the vibrations, and relaxed with its cell in r²SCAN (our DFT code). The gap with vibrations is from one snapshot, so its difference from the gap at rest is noisy. A gap is at Γ. It passes over one filled level for every 20 anions, and up to as many empty ones that are spread over fewer than ten atoms. The optical permittivity is from r²SCAN in VASP.", "check_against_measurements": {"summary": "This method failed its check, against internal photoemission from one group on 12 channels and photoemission from seven groups on silicon. Between channels, a change in the insulator's conduction edge over the channel's valence edge was 0.68 eV off (root mean square), where 0.5 was allowed and predicting no change gives 0.70. A change of insulator was 0.69 eV off for electrons, against 0.64, and 0.87 for holes, against 0.92. Without silica, both were about twice as far off as predicting no change. Against internal photoemission, the conduction edges of insulators other than silica lay 0.5 eV too low on silicon, on average, and 0.5 eV too high on germanium. Barriers for holes were 0.7 eV too high on average, and Al₂O₃'s and HfO₂'s on silicon 0.9 to 2.3 eV too high. Nine of the alloy channels weren't compared, SiGe among them. The channel's gap, which the barrier for electrons subtracts, is unchecked, as are the density, the permittivity and the bonds.", "properties": {}}, "caveats": ["By our own rule, a cell is partly crystallised if its cations' strongest Bragg peak is over half a perfect crystal's. Glassy ones have 0.15 to 0.4 of it, and some lie between.", "The hybrid's gaps of these glasses can miss those of real films by about 2 eV either way. Silica's is 9.9 eV against a measured 8.9 (Afanas'ev and Stesmans, 2000)."], "quench_ps": 13.8, "partly_crystallised": false, "density_g_cm3": 5.704, "optical_permittivity_zz": 4.321, "gap_ev": {"r2scan": 2.43, "hse06": 3.23, "dielectric_dependent_pbe0": 3.827, "dielectric_dependent_pbe0_with_vibrations": 3.855}, "cations": {"Al": {"anions_around": 4.125, "median_bond_angstrom": 1.79}, "La": {"anions_around": 6.406, "median_bond_angstrom": 2.474}}, "largest_force_left_ev_angstrom": 0.017, "structure_from_learned_potential": {"lattice_angstrom": [[11.826, 0.0, 0.0], [0.0, 11.826, 0.0], [0.0, 0.0, 11.826]], "sites_fractional": [["O", 0.7383, 0.1007, 0.3976], ["La", 0.5254, 0.4047, 0.872], ["O", 0.2222, 0.3489, 0.1751], ["La", 0.7768, 0.5109, 0.5118], ["La", 0.4005, 0.2513, 0.1813], ["O", 0.2107, 0.0624, 0.994], ["O", 0.4018, 0.0483, 0.2236], ["La", 0.9109, 0.7587, 0.7695], ["O", 0.4031, 0.4671, 0.2692], ["O", 0.8545, 0.161, 0.8798], ["O", 0.0336, 0.8506, 0.6239], ["O", 0.3066, 0.7613, 0.5421], ["N", 0.45, 0.756, 0.2406], ["O", 0.8086, 0.6971, 0.9333], ["Al", 0.9954, 0.49, 0.683], ["La", 0.0791, 0.7007, 0.1579], ["O", 0.9981, 0.5563, 0.5448], ["O", 0.4033, 0.2455, 0.3966], ["La", 0.2164, 0.4181, 0.965], ["La", 0.2008, 0.0064, 0.1803], ["N", 0.5791, 0.9044, 0.3988], ["O", 0.9538, 0.5765, 0.7925], ["La", 0.3192, 0.1693, 0.8522], ["La", 0.5057, 0.086, 0.4581], ["La", 0.0237, 0.3346, 0.2204], ["O", 0.8608, 0.2209, 0.176], ["O", 0.3252, 0.4817, 0.5689], ["La", 0.557, 0.9692, 0.8058], ["O", 0.9243, 0.9382, 0.4502], ["O", 0.2712, 0.2521, 0.6646], ["O", 0.1092, 0.0701, 0.5805], ["O", 0.1353, 0.8143, 0.3237], ["La", 0.7399, 0.2822, 0.3395], ["Al", 0.9851, 0.9895, 0.5795], ["O", 0.7347, 0.0114, 0.1109], ["La", 0.7322, 0.9385, 0.5266], ["La", 0.7293, 0.224, 0.6834], ["O", 0.021, 0.3709, 0.0241], ["O", 0.9883, 0.9685, 0.8632], ["La", 0.3776, 0.6436, 0.6787], ["La", 0.8793, 0.5093, 0.9708], ["O", 0.8938, 0.3782, 0.6678], ["N", 0.562, 0.6041, 0.5441], ["O", 0.0269, 0.7504, 0.9766], ["O", 0.2251, 0.826, 0.0912], ["La", 0.909, 0.0396, 0.2708], ["La", 0.3796, 0.7079, 0.0733], ["O", 0.0986, 0.3278, 0.5054], ["N", 0.3841, 0.307, 0.9869], ["O", 0.517, 0.8581, 0.9953], ["La", 0.1627, 0.8754, 0.9143], ["La", 0.0503, 0.2396, 0.6834], ["La", 0.996, 0.7527, 0.4433], ["O", 0.7631, 0.9255, 0.8376], ["N", 0.8744, 0.0683, 0.6544], ["La", 0.5595, 0.9329, 0.1852], ["O", 0.9133, 0.5706, 0.1592], ["Al", 0.2656, 0.4008, 0.6771], ["La", 0.6222, 0.7025, 0.9252], ["O", 0.1387, 0.2423, 0.8635], ["Al", 0.6329, 0.6694, 0.6648], ["O", 0.9011, 0.7982, 0.2166], ["La", 0.594, 0.4846, 0.1596], ["Al", 0.2559, 0.48, 0.24], ["O", 0.1338, 0.5004, 0.3325], ["La", 0.2438, 0.9163, 0.6424], ["Al", 0.8659, 0.0304, 0.8034], ["La", 0.0246, 0.155, 0.9913], ["Al", 0.8241, 0.6688, 0.2299], ["La", 0.7142, 0.2029, 0.0293], ["La", 0.3293, 0.8376, 0.3716], ["O", 0.233, 0.5708, 0.1212], ["O", 0.7068, 0.4102, 0.0016], ["O", 0.1251, 0.4331, 0.719], ["O", 0.9106, 0.4044, 0.3849], ["La", 0.5974, 0.7029, 0.3689], ["O", 0.7732, 0.7146, 0.6288], ["O", 0.5021, 0.5637, 0.0005], ["La", 0.2139, 0.183, 0.4443], ["O", 0.6124, 0.0593, 0.6302], ["N", 0.0891, 0.143, 0.2804], ["O", 0.3436, 0.4589, 0.7949], ["O", 0.6039, 0.2077, 0.8429], ["Al", 0.0437, 0.45, 0.4454], ["O", 0.3682, 0.9979, 0.7716], ["O", 0.8153, 0.6658, 0.3814], ["O", 0.6028, 0.2773, 0.1882], ["O", 0.3268, 0.0086, 0.4811], ["La", 0.479, 0.4276, 0.4618], ["O", 0.5588, 0.7821, 0.7355], ["O", 0.6545, 0.4761, 0.3456], ["La", 0.8606, 0.8752, 0.0294], ["O", 0.6878, 0.6723, 0.17], ["O", 0.6603, 0.3274, 0.5313], ["O", 0.6219, 0.5667, 0.7775], ["O", 0.261, 0.7661, 0.7858], ["O", 0.0075, 0.9864, 0.1044]]}, "structure_after_r2scan": {"lattice_angstrom": [[11.566, -0.342, -0.232], [-0.342, 12.359, 0.241], [-0.232, 0.241, 11.344]], "sites_fractional": [["O", 0.6993, 0.1104, 0.4225], ["La", 0.5366, 0.4258, 0.8381], ["O", 0.1965, 0.3493, 0.1448], ["La", 0.778, 0.4877, 0.5272], ["La", 0.3658, 0.2335, 0.1648], ["O", 0.2294, 0.092, 0.0562], ["O", 0.4166, 0.0306, 0.2367], ["La", 0.9312, 0.7647, 0.7872], ["O", 0.3856, 0.4415, 0.2639], ["O", 0.8221, 0.1542, 0.8772], ["O", 0.0378, 0.8718, 0.6377], ["O", 0.3138, 0.7796, 0.549], ["N", 0.4512, 0.711, 0.2313], ["O", 0.8474, 0.6904, 0.9634], ["Al", 0.0118, 0.502, 0.689], ["La", 0.0847, 0.7033, 0.1394], ["O", 0.0107, 0.557, 0.541], ["O", 0.4032, 0.2318, 0.3903], ["La", 0.2197, 0.4237, 0.9391], ["La", 0.1864, 0.9965, 0.244], ["N", 0.5769, 0.8727, 0.395], ["O", 0.9907, 0.5931, 0.7955], ["La", 0.355, 0.2021, 0.8223], ["La", 0.4877, 0.0687, 0.432], ["La", 0.9943, 0.3657, 0.2009], ["O", 0.8365, 0.2354, 0.1834], ["O", 0.3117, 0.5124, 0.5401], ["La", 0.501, 0.9151, 0.8058], ["O", 0.9113, 0.9429, 0.4528], ["O", 0.3285, 0.2952, 0.6378], ["O", 0.1008, 0.0911, 0.595], ["O", 0.1284, 0.7924, 0.328], ["La", 0.7107, 0.2837, 0.3415], ["Al", 0.9777, 0.9991, 0.5859], ["O", 0.744, 0.0063, 0.1382], ["La", 0.7122, 0.9207, 0.5474], ["La", 0.6942, 0.185, 0.6772], ["O", 0.996, 0.3641, 0.9894], ["O", 0.0104, 0.0267, 0.8866], ["La", 0.3924, 0.6503, 0.6676], ["La", 0.8654, 0.497, 0.9333], ["O", 0.8965, 0.3993, 0.6905], ["N", 0.5733, 0.5849, 0.5578], ["O", 0.0513, 0.8044, 0.9633], ["O", 0.2503, 0.8385, 0.1142], ["La", 0.8909, 0.0719, 0.2878], ["La", 0.3754, 0.7084, 0.0387], ["O", 0.1182, 0.3503, 0.5371], ["N", 0.3977, 0.3293, 0.9809], ["O", 0.5405, 0.8469, 0.9971], ["La", 0.1943, 0.9364, 0.9388], ["La", 0.0234, 0.246, 0.7057], ["La", 0.9669, 0.7543, 0.4373], ["O", 0.7962, 0.9067, 0.8494], ["N", 0.8646, 0.0665, 0.6579], ["La", 0.564, 0.9247, 0.1879], ["O", 0.9217, 0.5408, 0.148], ["Al", 0.2558, 0.4184, 0.6465], ["La", 0.656, 0.6985, 0.9438], ["O", 0.1583, 0.2402, 0.8587], ["Al", 0.6634, 0.6643, 0.6637], ["O", 0.9069, 0.7583, 0.2125], ["La", 0.5543, 0.4659, 0.1434], ["Al", 0.2443, 0.4695, 0.2203], ["O", 0.1319, 0.4835, 0.3215], ["La", 0.2358, 0.9238, 0.6273], ["Al", 0.8705, 0.0344, 0.8165], ["La", 0.0484, 0.1694, 0.0211], ["Al", 0.83, 0.6286, 0.2132], ["La", 0.694, 0.2127, 0.0215], ["La", 0.3405, 0.8017, 0.3503], ["O", 0.2264, 0.5689, 0.1019], ["O", 0.6882, 0.402, 0.9886], ["O", 0.1332, 0.4336, 0.7354], ["O", 0.9099, 0.3917, 0.3978], ["La", 0.61, 0.6766, 0.3602], ["O", 0.79, 0.7336, 0.6037], ["O", 0.5013, 0.574, 0.9669], ["La", 0.207, 0.2011, 0.4554], ["O", 0.5724, 0.0264, 0.6387], ["N", 0.0869, 0.1575, 0.2883], ["O", 0.3491, 0.4788, 0.7717], ["O", 0.5731, 0.2261, 0.8286], ["Al", 0.0492, 0.4508, 0.4487], ["O", 0.3294, 0.018, 0.7916], ["O", 0.8189, 0.6253, 0.3706], ["O", 0.5793, 0.2649, 0.1816], ["O", 0.2851, 0.0078, 0.4508], ["La", 0.4628, 0.4143, 0.467], ["O", 0.5813, 0.7634, 0.728], ["O", 0.6309, 0.4586, 0.3425], ["La", 0.8693, 0.8865, 0.0504], ["O", 0.6884, 0.632, 0.153], ["O", 0.6534, 0.3276, 0.5483], ["O", 0.7021, 0.5766, 0.7868], ["O", 0.338, 0.7937, 0.822], ["O", 0.0049, 0.9908, 0.1428]]}, "run_times": ["r²SCAN and HSE06 on the channel's crystal in our DFT code (8 atoms): 120 s on 16 vCPUs (Intel Xeon).", "melt, quench and vibrations of the glass with PET-MAD, 6 runs (97 atoms): 1,445 to 1,793 s each on 4 vCPUs (AMD EPYC).", "r²SCAN relaxation of the glass in our DFT code, 6 runs (97 atoms): 278 to 640 s each on 16 vCPUs (AMD EPYC, Intel Xeon).", "levels of the glass in our DFT code, once with HSE06 and twice with dielectric-dependent PBE0, 6 runs (97 atoms): 256 to 972 s each on 16 vCPUs (AMD EPYC, Intel Xeon).", "melt and quench of the insulator on the channel with PET-MAD, 10 runs (213 atoms): 917 to 1,190 s each on 16 vCPUs (AMD EPYC, Intel Xeon).", "r²SCAN relaxation of the stack in our DFT code, 10 runs (213 atoms): 337 to 644 s each on 16 vCPUs (Intel Xeon)."]}